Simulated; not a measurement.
{"formula": "MgCo6As3P", "space_group": "P-6m2", "property": "orbital make-up of the electronic states", "method": {"name": "r²SCAN, with Löwdin's projections of the states", "program": "our DFT code", "known_error": "In our tests on 61 crystals, our DFT code and VASP agreed within 0.05 eV on a centre and 1 point on a share nine times in ten, but another choice of orbitals often changes a share by 10 to 60% of itself, and typically moves a centre by 0.1 eV, or by 0.3 for an early metal's d and 0.7 for a metal's p."}, "notes": ["Our DFT code projects the states on free atoms' orbitals, made orthogonal by Löwdin's method, and our own script averages over energy, so counts and shares are approximate.", "A shell's centre is the mean energy of the middle 80% of its filled states, over all its element's atoms, and its marks are the means around their 10% and 90% points. Its count includes its share of the bonds, so a formally empty shell has one too.", "Energies are from the Fermi level, and states are counted down to −12 eV, or −17 for As 4s, As 4p and P 3p. A shell may have gaps between its marks, so its centre is a mean and needn't be a level. Weight in a distant band can pull a mark far out, and the centre too.", "Densities of states are of both spins, and are converged to about 5%, except beside narrow peaks and in dips. Those at the Fermi level are averaged over about 0.1 eV, so beside a steep edge they take in its tail.", "The rest of the states lies in shells that aren't named, such as most elements' outer s, or in no orbital, as between the atoms. Most metals' empty p shells aren't projected on, so their neighbours' counts and shares take in part of that weight.", "The remaining notes are on the crystal's structure and ground state.", "r²SCAN puts the magnetic metals Cr, Fe and Co too low in energy beside many of their compounds, so one that has been made can seem unstable, most of all where that element is among its competing phases.", "r²SCAN can give a metal moments that are too large, or that the real one lacks, and can choose the wrong order."], "caution": "The crystal's structure or ground state is in some doubt; see the notes after the results.", "values": {"filled_shells": {"Co 3d": {"electrons_per_atom": 8.0, "centre_eV": -2.01, "lower_mark_eV": -4.4, "upper_mark_eV": -0.7}, "As 4s": {"electrons_per_atom": 1.6, "centre_eV": -12.34, "lower_mark_eV": -13.9, "upper_mark_eV": -7.6}, "As 4p": {"electrons_per_atom": 3.9, "centre_eV": -4.83, "lower_mark_eV": -7.2, "upper_mark_eV": -1.9}, "P 3p": {"electrons_per_atom": 3.7, "centre_eV": -5.93, "lower_mark_eV": -7.6, "upper_mark_eV": -3.5}}, "states_at_the_fermi_level_per_eV_per_atom": 0.31, "mean_states_per_eV_per_atom_in_ranges_from_the_fermi_level": {"−1.5 to 0 eV": 1.31, "−0.3 to 0 eV": 0.52, "0 to 0.3 eV": 0.34, "0 to 1.5 eV": 0.5}, "shares_at_the_fermi_level_percent": {"Co 3d": 77, "As 4p": 13, "P 3p": 3, "As 4s": 2, "the rest": 5}, "states_at_the_fermi_level_per_eV_per_atom_of_its_element": {"Co 3d": 0.44, "As 4s": 0.02, "As 4p": 0.15, "P 3p": 0.097}}, "structure": {"cell": {"a": 6.732, "c": 3.456}, "sites": [["Mg", "1a", 0, 0, 0], ["Co", "3j", 0.5303, 0.4697, 0], ["Co", "3k", 0.2066, 0.7934, 0.5], ["As", "3k", 0.8169, 0.1831, 0.5], ["P", "1c", "1/3", "2/3", 0]], "relaxed_in": "r²SCAN", "starting_structure": "a calculated one from the Open Quantum Materials Database"}, "ground_state": {"method": "r²SCAN", "program": "our DFT code", "energy_above_hull_meV_per_atom": 42, "magnetic_order": "antiferromagnetic"}, "notes_on_the_results": {"notes": ["Within 1.5 eV of the Fermi level the density of states, per eV and atom and averaged over about 0.1 eV, is highest (2.21) at −1.35 eV. It stays above half of that from −1.88 to −0.73 eV, which reaches beyond those 1.5 eV. Within 1.5 eV of the Fermi level it is lowest (0.30) at +0.05 eV.", "The remaining notes are on the crystal's structure and ground state.", "In its magnetic order, a distortion shifts atoms by up to 0.01 Å, which is averaged out in the structure that is given."]}, "run_times": {"this_property": ["Our DFT code, r²SCAN single point with density of states (22 atoms, 180 k-points, 1,140-point k-mesh for the density of states, spin-polarised): 4.6 min on 16 vCPUs (AMD EPYC)."]}}